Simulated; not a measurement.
{"formula": "Na2AsTe2", "space_group": "P2_12_12_1", "property": "effective masses", "method": {"name": "r²SCAN+rVV10 without spin–orbit coupling or phonons, as the bare bands' conductivity masses, averaged over each edge's carriers at 300 K", "program": "The DFT code and BoltzTraP2 26.3.1", "known_error": "In our tests against HSE06 with spin–orbit coupling, r²SCAN's mean masses were 8% off for the electrons of 12 semiconductors and 13% off for the holes of nine, which were mostly too light."}, "notes": ["A carrier's mass is the harmonic mean over directions.", "The distance to the next band is the least at one k-point, among the states within 0.1 eV of the edge.", "Spin–orbit coupling on its heavy atoms can change the masses markedly.", "Coordinates of k are in the reciprocal axes of the conventional cell.", "The remaining notes are on the crystal's structure and ground state.", "The gap in r²SCAN+rVV10 is typically 20 to 30% too narrow, by our tests."], "caution": "Some of these results are doubtful; see the notes after them.", "values": {"electron_mass_mₑ": 1.0, "electron_masses_by_direction_mₑ": {"along c": 0.71, "along a": 0.85, "along b": 2.9}, "electron_density_of_states_mass_mₑ": 3.0, "effective_density_of_conduction_states_at_300_K_per_cm3": 1.3e+20, "conduction_bottom_at": "zone-boundary point k = (0, 0, 0.5)", "distance_to_the_next_conduction_band_eV": 0.0, "hole_mass_mₑ": 2.4, "hole_masses_by_direction_mₑ": {"along b": 1.6, "along c": 3.1, "along a": 3.1}, "hole_density_of_states_mass_mₑ": 3.5, "effective_density_of_valence_states_at_300_K_per_cm3": 1.6e+20, "valence_top_at": "near k = (0, 0.33, 0)", "distance_to_the_next_valence_band_eV": 0.0}, "structure": {"cell": {"a": 8.68, "b": 9.745, "c": 13.865}, "sites": [["Na", "4a", 0.0732, 0.1287, 0.3765], ["Na", "4a", 0.088, 0.638, 0.8708], ["Na", "4a", 0.1731, 0.561, 0.5619], ["Na", "4a", 0.2245, 0.7564, 0.3087], ["As", "4a", 0.1022, 0.9771, 0.0614], ["As", "4a", 0.2217, 0.8503, 0.6358], ["Te", "4a", 0.0123, 0.8445, 0.5005], ["Te", "4a", 0.0831, 0.4512, 0.2918], ["Te", "4a", 0.1028, 0.9592, 0.7888], ["Te", "4a", 0.2362, 0.2456, 0.5675]], "relaxed_in": "r²SCAN+rVV10", "starting_structure": "a measured one from the Crystallography Open Database"}, "ground_state": {"method": "r²SCAN+rVV10", "program": "dft", "energy_above_hull_meV_per_atom": 0, "magnetic_order": "none"}, "notes_on_the_results": {"notes": ["Two bands meet at the conduction bottom, to within 5 meV.", "HSE06 puts the conduction bottom near k = (0.37, 0.02, 0), so the electrons' masses may differ from these."]}, "run_times": {"this_property": ["r²SCAN+rVV10 single point with band energies, 7 runs (40 atoms, 8 k-points): from 18 s (bands at 2 k-points) to 20 min (bands at 320 k-points) on 16 vCPUs (Intel Xeon), summing to 56 min.", "BoltzTraP2, band interpolation and Boltzmann transport (40 atoms, 12 bands, 576 irreducible k-points): 7 s on 4 vCPUs (AMD EPYC).", "Together these used 15 vCPU-hours."]}}